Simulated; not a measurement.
{"formula": "VFePt2", "space_group": "P4/mmm", "property": "optical response and colour of a metal", "method": {"name": "r²SCAN", "program": "dft", "known_error": "In our tests on 21 metals, its reflectance near 633 nm missed the measured one by 4 percentage points in the median, but by 19 to 28 in copper, TiN and AuAl₂, and in an earlier test by 38 in VN."}, "notes": ["The spectrum is that of independent particles, without local fields or spin–orbit coupling. The free electrons' damping isn't calculated, but taken as 0.1 eV. The transitions between bands are smeared by 0.1 eV, and their lifetimes, which would smooth peaks and dips, are left out.", "A reflectance is a flat surface's at normal incidence, and the colour is that of its mirror reflection in daylight. They and ε are means over polarisations. The film is free-standing and has that mean ε, and the sunlight is AM1.5G. The sphere is far smaller than the wavelength, and a value for a range is a mean over photon energy.", "These are the figures of the magnetic order that is given, and can change much with that order. The plasma energy and colour can be far off if the moments are false.", "The lowest plasmon is taken as the first energy at which ε₁ rises through zero with an ε₂ under 2, or under 5 if that zero is sharp.", "The remaining notes are on the crystal's structure and ground state.", "r²SCAN puts the magnetic metals Cr, Fe and Co too low in energy beside many of their compounds, so one that has been made can seem unstable, most of all where that element is among its competing phases.", "r²SCAN can give a metal moments that are too large, or that the real one lacks, and can choose the wrong order."], "caution": "The crystal's structure or ground state is in some doubt; see the notes after the results.", "structure": {"cell": {"a": 2.712, "c": 7.587}, "sites": [["V", "1a", 0, 0, 0], ["Fe", "1b", 0, 0, 0.5], ["Pt", "2h", 0.5, 0.5, 0.2464]], "relaxed_in": "r²SCAN", "starting_structure": "a calculated one from the Alexandria database"}, "values": {"unscreened_plasma_energy_of_free_electrons_eV": 4.79, "least_unscreened_plasma_energy_over_polarisations_eV": 2.67, "polarisation_of_plasmon_and_onset": "across c", "lowest_plasmon_eV": null, "interband_onset_eV": null, "reflectance_percent": {"450 nm": 61, "550 nm": 63, "633 nm": 64, "650 nm": 64}, "permittivity_at_633_nm": {"ε1": -0.36, "ε2": 36}, "interband_ε2": {"0.5 eV": 56, "0.75 eV": 53, "1 eV": 49, "1.25 eV": 41, "1.5 eV": 37, "2 eV": 36, "3 eV": 19, "5 eV": 8.1}, "plasmonic_quality_−ε1/ε2_at_633_nm": 0.01, "colour_CIELAB": {"L*": 83, "a*": 1, "b*": 2, "C*": 2}, "sunlight_absorbed_by_an_opaque_piece_percent": 36, "daylight_through_a_10_nm_film_percent": 13, "width_of_hyperbolic_range_eV": 0.0, "absorption_of_a_small_sphere_in_water_um2_per_um3": {"400 to 700 nm": 10, "700 to 1350 nm": 3.4}, "mean_interband_ε2_from_800_to_2500_nm": 46}, "ground_state": {"method": "r²SCAN", "program": "dft", "energy_above_hull_meV_per_atom": 59, "magnetic_order": "antiferromagnetic"}, "notes_on_the_results": {"notes": ["The free electrons' plasma energy is 4.79 eV (5.6 across c and 2.7 along c). The plasmon is given for light polarised across c, where the crystal conducts best. That polarisation's ε₁ first rises through zero at 0.88 eV, but with an ε₂ of 45 that is too damped to count as a plasmon. That polarisation has no plasmon up to 24 eV.", "For light polarised across c, the ε₂ of the transitions between bands is already over 1 at 0.3 eV, the lowest energy that is looked at, so no onset is given.", "At 633 nm, by axis, ε is 4.7 + 43i across c and −10 + 23i along c.", "The absorption of a small sphere of it in water has no strong, clear peak between 0.5 and 5 eV, but rises to 65 μm² per μm³ by 5 eV. The sphere's plasmon needs ε₁ near −3.5 and a small ε₂.", "From 0.88 eV to 2.06 eV, ε₁ is negative for one polarisation and positive for another, and that is the widest of several such stretches. But to count as hyperbolic it has to be larger in size than ε₂ in both, and no such range is 0.05 eV wide. Within that stretch it comes nearest at 1.75 eV, where ε is 12 + 38i across c and −11 + 34i along c.", "The remaining notes are on the crystal's structure and ground state.", "The crystal lies 59 meV per atom above another structure of this formula, one built by analogy with a form of VNiPt₂, in space group Pmmn."]}, "run_times": {"this_property": ["r²SCAN single point with independent-particle optics (8 atoms, 1,944 k-points, 972-point k-mesh for the optics, 143 bands, k·p interpolation between the k-points, spin-polarised): 2.5 min on 16 vCPUs (Intel Xeon)."]}}